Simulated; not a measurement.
{"formula": "Rb5LaO4", "space_group": "Pmmn", "property": "electric field gradients and quadrupole couplings", "method": {"name": "r²SCAN+rVV10", "program": "dft", "known_error": "In our tests on 74 crystals, 83 quadrupole couplings of various elements lay typically 10% from the measured ones, and within 25% four times in five, though small ones can be far off."}, "notes": ["The gradients are for atoms at rest. Vzz is the tensor's principal value of largest size. A coupling is the size of eQVzz/h, for the isotope's tabulated quadrupole moment Q (Stone, IAEA, INDC(NDS)-0833, 2021). A site's number counts its element's sites in the structure's order.", "The remaining notes are on the crystal's structure and ground state.", "The gap in r²SCAN+rVV10 is typically 20 to 30% too narrow, by our tests."], "caution": "Some of these results are doubtful; see the notes after them.", "values": {"sites": {"Rb1": {"Vzz_1e21_V_per_m2": -2.82, "asymmetry": 0.95, "isotope": "87Rb", "quadrupole_coupling_size_MHz": 9.1, "highest_NQR_line_MHz": 5.19}, "Rb2": {"Vzz_1e21_V_per_m2": 8.59, "asymmetry": 0.57, "isotope": "87Rb", "quadrupole_coupling_size_MHz": 27.7, "highest_NQR_line_MHz": 14.6}, "La": {"Vzz_1e21_V_per_m2": 6.73, "asymmetry": 0.42, "Vzz_axis": "along c", "isotope": "139La", "quadrupole_coupling_size_MHz": 33.5, "highest_NQR_line_MHz": 7.05}, "O1": {"Vzz_1e21_V_per_m2": 2.22, "asymmetry": 0.82, "isotope": "17O", "quadrupole_coupling_size_MHz": 1.38, "highest_NQR_line_MHz": 0.375}, "O2": {"Vzz_1e21_V_per_m2": -1.76, "asymmetry": 0.26, "isotope": "17O", "quadrupole_coupling_size_MHz": 1.09, "highest_NQR_line_MHz": 0.323}}}, "structure": {"origin_choice": 2, "cell": {"a": 8.673, "b": 9.064, "c": 6.566}, "sites": [["Rb", "2a", 0.25, 0.25, 0.1794], ["Rb", "8g", 0.0127, 0.5603, 0.2578], ["La", "2b", 0.25, 0.75, 0.784], ["O", "4e", 0.25, 0.5352, 0.9721], ["O", "4f", 0.5256, 0.25, 0.398]], "relaxed_in": "r²SCAN+rVV10", "starting_structure": "a guess, made by putting other elements into another crystal's structure, and relaxing or resizing it with learned potentials"}, "ground_state": {"method": "r²SCAN+rVV10", "program": "dft", "energy_above_hull_meV_per_atom": 28, "magnetic_order": "none"}, "notes_on_the_results": {"notes": ["Where the asymmetry is near 1, Vzz's sign and axis say little.", "The remaining notes are on the crystal's structure and ground state.", "Learned potentials relaxed some other structures of this formula and put them higher, and DFT didn't calculate them, so one may still be lower."]}, "run_times": {"this_property": ["r²SCAN+rVV10 single point with electric field gradients (20 atoms, 72 k-points): 22 s on 16 vCPUs (Intel Xeon)."]}}